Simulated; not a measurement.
{"formula": "SrCaCdP2", "space_group": "Cmc2_1", "property": "refractive index and optical absorption", "method": {"name": "r²SCAN+rVV10 by independent particles, moved to HSE06's gap, without excitons, local fields, phonons or spin–orbit coupling", "program": "dft", "known_error": "In our tests on 54 crystals with direct gaps over 1.2 eV, it missed the refractive index measured below the gap by 3% on average, while Abbe numbers were about a quarter too high, and absorption near the edge was often only half the measured."}, "notes": ["The onsets share the error of HSE06's gap. In our tests on 150 semiconductors to which it gave 1 to 4 eV, HSE06 missed the measured gap by 0.3 eV on average, and was up to about 1 eV too narrow in ionic ones.", "The remaining notes are on the crystal's structure and ground state.", "The gap in r²SCAN+rVV10 is typically 20 to 30% too narrow, by our tests."], "caution": "Some of these results are doubtful; see the notes after them.", "structure": {"cell": {"a": 4.261, "b": 16.731, "c": 6.913}, "sites": [["Sr", "4a", 0, 0.199, 0], ["Ca", "4a", 0, 0.0296, 0.3184], ["Cd", "4a", 0, 0.4023, 0.1529], ["P", "4a", 0, 0.1727, 0.5435], ["P", "4a", 0, 0.4416, 0.5287]], "relaxed_in": "r²SCAN+rVV10", "starting_structure": "a calculated one, made by putting other elements into a structure from the Materials Project or the Crystallography Open Database and relaxing it with the learned potential PET-OMat"}, "values": {"refractive_index_at_long_wavelengths": 2.87, "electronic_permittivity": 8.23, "refractive_index_at_589_nm": 3.35, "refractive_index_at_589_nm_by_polarisation": {"along a": 3.31, "along b": 3.46, "along c": 3.3}, "birefringence_at_long_wavelengths": 0.07, "birefringence_at_589_nm": 0.163, "abbe_number": null, "onset_of_direct_absorption_at_1_per_μm_eV": 1.98, "onset_above_band_gap_eV": 0.22, "onset_of_direct_absorption_at_10_per_μm_eV": 2.67, "direct_absorption_at_589_nm_per_μm": 1.8, "efficiency_of_an_ideal_solar_cell_0.5_μm_thick_by_direct_absorption_percent": 20.0}, "ground_state": {"method": "r²SCAN+rVV10", "program": "dft", "energy_above_hull_meV_per_atom": 0, "magnetic_order": "none"}, "notes_on_the_results": {"notes": ["Every transition is moved up by 0.35 eV, which makes the least direct gap 1.88 eV, as in HSE06. The band gap in HSE06 is 1.75 eV, and without phonons nothing is absorbed between the two.", "The transition across r²SCAN+rVV10's least direct gap, at Γ, is allowed: its Kane energy 2|p|²/m is 2.71 eV, as a mean over polarisations (1.1 along a, 0.00 along b and 7.0 along c). That is summed over the 2 transitions within about 0.03 eV of the lowest.", "Some polarisation reaches 1 per μm at 1.91 eV, and at 2.25 eV all of them do, a spread of 0.34 eV. By axis, it is first reached at 2.25 eV along a, 2.13 eV along b and 1.91 eV along c.", "Up to 9 eV, the mean ε₂, smoothed by 0.1 eV, has peaks of 13 at 3.5 eV and 14 at 4.3 eV.", "Light of 589 nm lies above the direct gap, so the index there is the real part of a complex one, which we haven't tested and which can change fast with the wavelength. The mean index rises by 0.4167 from 656 to 486 nm, for an Abbe number of 5.7, which doesn't count, since the crystal absorbs at or near those wavelengths.", "Sunlight (AM1.5G) offers 20.9 mA/cm² above the band gap of 1.75 eV, of which a film 500 nm thick on a mirror, with no reflection at its front, absorbs 15.0 by direct transitions. With only the radiative loss of a perfect absorber with that gap, a film's efficiency would be 20.0%."]}, "run_times": {"this_property": ["HSE06 single point with band energies (10 atoms, 80 k-points, bands at 2 k-points): 22 s on 16 vCPUs (AMD EPYC).", "r²SCAN+rVV10 single point with independent-particle optics (10 atoms, 80 k-points, 40-point k-mesh for the optics, 116 bands, k·p interpolation between the k-points): 32 s on 4 vCPUs (AMD EPYC).", "r²SCAN+rVV10 single point with independent-particle optics (10 atoms, 80 k-points, 1 k-point for the optics, 38 empty bands): 21 s on 4 vCPUs (AMD EPYC).", "Together these used 9.4 vCPU-minutes."]}}